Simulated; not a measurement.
{"material": "amorphous Ca₀.₈Ge₀.₂O₁.₂ on SiGe", "family": "amorphous insulators on silicon, germanium and other cubic channels", "design": {"channel": "SiGe", "host": "Ca", "guest": "Ge", "share": 0.2, "nitrogen": 0}, "what": "one periodic stack of amorphous Ca₀.₈Ge₀.₂O₁.₂ and SiGe(001), with two interfaces", "formula": "Ca48Ge56O88Si44", "method": "A stack is periodic, with two abrupt interfaces on SiGe(001), and has no native oxide, interlayer, hydrogen or fixed charge. The insulator has just enough extra anions to take the electrons of the faces' cut bonds. The channel is an unstrained, ordered cell of eight atoms, and not a random alloy. The insulator was melted and quenched between the faces by the learned potential PET-MAD, with every mass set to 25 u, under restraints that keep the channel whole, its back bonds free of anions, the anions apart and the film unpolarised. Then r²SCAN relaxed it for up to about eight steps at one k-point, with the channel's inner planes held, and lined up the two sides by the potentials at their atoms. The insulator's edges are medians over 6 cells of the glass alone, which PET-MAD quenched and r²SCAN relaxed. They are from PBE0 with 1/ε∞ of exact exchange, in one snapshot of PET-MAD's zero-point and 300 K vibrations. The channel's edges are HSE06's at r²SCAN's lattice, with the valence edge raised as spin–orbit coupling raises r²SCAN's. The code is our DFT code, but for the channel's lattice and spin–orbit shift and the glass's ε∞, which are VASP's.", "check_against_measurements": {"summary": "This method failed its check, against internal photoemission from one group on 12 channels and photoemission from seven groups on silicon. Between channels, a change in the insulator's conduction edge over the channel's valence edge was 0.68 eV off (root mean square), where 0.5 was allowed and predicting no change gives 0.70. A change of insulator was 0.69 eV off for electrons, against 0.64, and 0.87 for holes, against 0.92. Without silica, both were about twice as far off as predicting no change. Against internal photoemission, the conduction edges of insulators other than silica lay 0.5 eV too low on silicon, on average, and 0.5 eV too high on germanium. Barriers for holes were 0.7 eV too high on average, and Al₂O₃'s and HfO₂'s on silicon 0.9 to 2.3 eV too high. Nine of the alloy channels weren't compared, SiGe among them. The channel's gap, which the barrier for electrons subtracts, is unchecked, as are the density, the permittivity and the bonds.", "properties": {}}, "caveats": ["The potential feels no long-range field, and it sets where the ions near the interface end up, and so the interface's dipole. Melting eight pairs again in r²SCAN moved their mean barriers by up to 0.7 eV, and the standard errors leave that out.", "A stack has a gap if r²SCAN gives it over 0.3 eV at its one k-point. The others are averaged in, and the mean is unsound if they are the majority.", "By our own rule, a cell is partly crystallised if its cations' strongest Bragg peak is over half a perfect crystal's. Glassy ones have 0.15 to 0.4 of it, and some lie between.", "The hybrid's gaps of these glasses can miss those of real films by about 2 eV either way. Silica's is 9.9 eV against a measured 8.9 (Afanas'ev and Stesmans, 2000)."], "this_stack": {"electron_barrier_ev": 1.747, "hole_barrier_ev": 2.694, "r2scan_gap_at_one_k_point_ev": 0.985}, "mean_of_all_stacks": {"electron_barrier_ev": 1.367, "hole_barrier_ev": 3.074, "percent_with_a_gap": 90.0}, "partly_crystallised": false, "strongest_bragg_peak_of_the_cations": 0.308, "mean_atom_of_the_channel_faces": {"bonds_to_insulator_anions": 2.0, "bonds_to_insulator_cations": 0.0, "bonds_along_the_face": 0.0, "share_with_under_four_bonds": 0.0}, "largest_force_left_ev_angstrom": 0.06, "quench_ps": 14.1, "structure_from_learned_potential": {"lattice_angstrom": [[11.106, 0.0, 0.0], [0.0, 11.106, 0.0], [0.0, 0.0, 34.81]], "sites_fractional": [["Si", 0.0218, 0.0243, 0.4013], ["Ge", 0.2371, 0.2283, 0.3985], ["Si", 0.9749, 0.465, 0.4028], ["Ge", 0.2658, 0.7708, 0.3941], ["Si", 0.4883, 0.9676, 0.3971], ["Ge", 0.7568, 0.2626, 0.4009], ["Si", 0.5308, 0.5231, 0.406], ["Ge", 0.7422, 0.7288, 0.3965], ["Si", 0.1166, 0.3691, 0.3604], ["Ge", 0.3858, 0.1195, 0.3598], ["Si", 0.1185, 0.8836, 0.3585], ["Ge", 0.389, 0.6217, 0.3608], ["Si", 0.6196, 0.3801, 0.3617], ["Ge", 0.8812, 0.128, 0.3608], ["Si", 0.6225, 0.8656, 0.357], ["Ge", 0.8865, 0.6134, 0.3597], ["Si", 0.0013, 0.2483, 0.3187], ["Ge", 0.2488, 0.0031, 0.3189], ["Si", 0.0031, 0.7489, 0.3201], ["Ge", 0.2474, 0.4994, 0.3216], ["Si", 0.5042, 0.2519, 0.3206], ["Ge", 0.7494, 0.0013, 0.3206], ["Si", 0.5018, 0.7453, 0.3178], ["Ge", 0.7466, 0.4996, 0.3198], ["Si", 0.1223, 0.125, 0.2792], ["Ge", 0.3778, 0.375, 0.2792], ["Si", 0.1223, 0.625, 0.2792], ["Ge", 0.3778, 0.875, 0.2792], ["Si", 0.6223, 0.125, 0.2792], ["Ge", 0.8778, 0.375, 0.2792], ["Si", 0.6223, 0.625, 0.2792], ["Ge", 0.8778, 0.875, 0.2792], ["Si", 0.0027, 0.0, 0.2393], ["Ge", 0.2472, 0.25, 0.2393], ["Si", 0.0027, 0.5, 0.2393], ["Ge", 0.2472, 0.75, 0.2393], ["Si", 0.5027, 0.0, 0.2393], ["Ge", 0.7472, 0.25, 0.2393], ["Si", 0.5027, 0.5, 0.2393], ["Ge", 0.7472, 0.75, 0.2393], ["Si", 0.1223, 0.375, 0.1994], ["Ge", 0.3778, 0.125, 0.1994], ["Si", 0.1223, 0.875, 0.1994], ["Ge", 0.3778, 0.625, 0.1994], ["Si", 0.6223, 0.375, 0.1994], ["Ge", 0.8778, 0.125, 0.1994], ["Si", 0.6223, 0.875, 0.1994], ["Ge", 0.8778, 0.625, 0.1994], ["Si", 0.0027, 0.25, 0.1595], ["Ge", 0.2472, 0.0, 0.1595], ["Si", 0.0027, 0.75, 0.1595], ["Ge", 0.2472, 0.5, 0.1595], ["Si", 0.5027, 0.25, 0.1595], ["Ge", 0.7472, 0.0, 0.1595], ["Si", 0.5027, 0.75, 0.1595], ["Ge", 0.7472, 0.5, 0.1595], ["Si", 0.1223, 0.125, 0.1196], ["Ge", 0.3778, 0.375, 0.1196], ["Si", 0.1223, 0.625, 0.1196], ["Ge", 0.3778, 0.875, 0.1196], ["Si", 0.6223, 0.125, 0.1196], ["Ge", 0.8778, 0.375, 0.1196], ["Si", 0.6223, 0.625, 0.1196], ["Ge", 0.8778, 0.875, 0.1196], ["Si", 0.0028, 0.004, 0.0803], ["Ge", 0.2495, 0.2479, 0.0781], ["Si", 0.0059, 0.4982, 0.078], ["Ge", 0.2485, 0.749, 0.0788], ["Si", 0.5045, 0.0003, 0.0791], ["Ge", 0.7486, 0.2496, 0.0779], ["Si", 0.5041, 0.5023, 0.0805], ["Ge", 0.7513, 0.746, 0.0808], ["Si", 0.125, 0.3732, 0.0367], ["Ge", 0.392, 0.1314, 0.0377], ["Si", 0.123, 0.8803, 0.0412], ["Ge", 0.3915, 0.6332, 0.0398], ["Si", 0.6201, 0.3795, 0.0396], ["Ge", 0.8893, 0.1316, 0.0382], ["Si", 0.6262, 0.8696, 0.0419], ["Ge", 0.89, 0.6355, 0.0395], ["Si", 0.0356, 0.2244, 0.9941], ["Ge", 0.2498, 0.0078, 0.0015], ["Si", 0.984, 0.7873, 0.9995], ["Ge", 0.2731, 0.4955, 0.0023], ["Si", 0.4838, 0.2842, 0.9963], ["Ge", 0.7627, 0.9872, 0.0045], ["Si", 0.5348, 0.7332, 0.9982], ["Ge", 0.7431, 0.5208, 0.0034], ["O", 0.7205, 0.43, 0.7855], ["O", 0.5845, 0.832, 0.5831], ["O", 0.5134, 0.3338, 0.524], ["O", 0.7552, 0.0884, 0.8192], ["O", 0.6271, 0.8189, 0.4999], ["O", 0.5518, 0.2368, 0.9586], ["O", 0.4741, 0.6979, 0.862], ["O", 0.989, 0.2516, 0.9515], ["O", 0.2251, 0.6229, 0.8725], ["O", 0.7757, 0.4968, 0.7025], ["O", 0.9979, 0.6232, 0.8249], ["Ca", 0.9494, 0.6369, 0.5819], ["Ca", 0.831, 0.047, 0.6954], ["O", 0.8078, 0.8628, 0.7163], ["O", 0.1335, 0.1209, 0.5459], ["Ca", 0.4688, 0.1588, 0.5532], ["O", 0.9644, 0.3194, 0.7945], ["Ca", 0.0281, 0.1158, 0.7871], ["Ge", 0.6442, 0.0368, 0.7848], ["Ca", 0.0865, 0.2384, 0.6876], ["O", 0.8733, 0.8777, 0.9857], ["O", 0.6563, 0.8804, 0.7856], ["O", 0.867, 0.3756, 0.4162], ["Ca", 0.7873, 0.3137, 0.8318], ["Ge", 0.5609, 0.7537, 0.5407], ["Ca", 0.4678, 0.873, 0.8287], ["O", 0.4936, 0.7905, 0.9576], ["Ca", 0.663, 0.3827, 0.5676], ["Ca", 0.2042, 0.0872, 0.4868], ["Ge", 0.3803, 0.5734, 0.8575], ["O", 0.6727, 0.1134, 0.7415], ["O", 0.6614, 0.1591, 0.5738], ["Ca", 0.2065, 0.7269, 0.5268], ["Ca", 0.7562, 0.6612, 0.4887], ["O", 0.2364, 0.5639, 0.9591], ["O", 0.339, 0.7776, 0.7894], ["Ge", 0.8539, 0.5233, 0.9152], ["Ge", 0.078, 0.5597, 0.8612], ["O", 0.28, 0.4541, 0.6806], ["O", 0.945, 0.6638, 0.5128], ["Ca", 0.1404, 0.7126, 0.7838], ["Ca", 0.7863, 0.2256, 0.9348], ["O", 0.258, 0.8914, 0.6371], ["O", 0.1395, 0.4798, 0.765], ["O", 0.9784, 0.6803, 0.7417], ["O", 0.663, 0.2066, 0.8798], ["O", 0.0941, 0.6623, 0.6435], ["Ca", 0.8983, 0.5066, 0.7613], ["O", 0.2905, 0.9609, 0.9544], ["Ge", 0.8413, 0.4168, 0.6636], ["O", 0.4221, 0.9106, 0.7186], ["Ca", 0.4938, 0.2364, 0.4648], ["O", 0.8972, 0.0843, 0.5885], ["O", 0.285, 0.1746, 0.7043], ["Ge", 0.114, 0.3692, 0.8003], ["Ca", 0.3137, 0.151, 0.8362], ["Ca", 0.4823, 0.5255, 0.6791], ["Ge", 0.3721, 0.7734, 0.7406], ["O", 0.4098, 0.7346, 0.5268], ["Ca", 0.6901, 0.322, 0.7304], ["Ca", 0.9068, 0.7385, 0.6795], ["O", 0.9995, 0.4267, 0.6744], ["O", 0.802, 0.4066, 0.8875], ["Ca", 0.1809, 0.9611, 0.7014], ["O", 0.6271, 0.6233, 0.984], ["Ca", 0.0392, 0.4811, 0.5084], ["Ca", 0.2355, 0.4108, 0.9162], ["O", 0.2114, 0.7075, 0.4363], ["O", 0.4276, 0.4907, 0.8987], ["Ca", 0.2205, 0.7585, 0.9306], ["Ca", 0.7568, 0.929, 0.6057], ["Ca", 0.2476, 0.5022, 0.4419], ["O", 0.5425, 0.7119, 0.6573], ["Ge", 0.121, 0.8136, 0.6292], ["O", 0.8015, 0.4725, 0.618], ["O", 0.4933, 0.0767, 0.7973], ["O", 0.4643, 0.4771, 0.4444], ["Ca", 0.4983, 0.3018, 0.9008], ["Ca", 0.3058, 0.358, 0.7388], ["Ca", 0.9006, 0.8461, 0.9163], ["Ca", 0.4678, 0.8983, 0.635], ["O", 0.1433, 0.8905, 0.4965], ["O", 0.2347, 0.5342, 0.5032], ["Ca", 0.3566, 0.2757, 0.6491], ["Ca", 0.6244, 0.1865, 0.6364], ["O", 0.6508, 0.994, 0.6575], ["Ca", 0.5097, 0.9933, 0.9396], ["Ca", 0.6645, 0.6416, 0.6148], ["Ge", 0.8036, 0.1451, 0.5512], ["Ca", 0.5407, 0.5191, 0.7769], ["O", 0.2253, 0.7566, 0.7216], ["O", 0.7978, 0.2624, 0.6726], ["O", 0.8277, 0.7496, 0.6186], ["O", 0.0886, 0.8813, 0.892], ["Ca", 0.7522, 0.9909, 0.459], ["Ge", 0.7101, 0.0579, 0.8697], ["Ca", 0.4333, 0.5123, 0.5126], ["O", 0.8455, 0.2941, 0.5416], ["Ca", 0.5804, 0.6519, 0.9149], ["O", 0.6963, 0.0404, 0.9629], ["Ca", 0.4529, 0.1052, 0.7311], ["O", 0.1609, 0.2498, 0.6272], ["Ge", 0.1339, 0.944, 0.8478], ["O", 0.5561, 0.0042, 0.4357], ["O", 0.3859, 0.4858, 0.8169], ["Ca", 0.1621, 0.0976, 0.9163], ["O", 0.1313, 0.4116, 0.8498], ["O", 0.3132, 0.2263, 0.8971], ["O", 0.0277, 0.9016, 0.6593], ["O", 0.1074, 0.1017, 0.85], ["O", 0.0939, 0.8105, 0.5793], ["O", 0.8077, 0.7805, 0.4393], ["O", 0.2082, 0.2481, 0.7888], ["O", 0.0147, 0.5388, 0.9073], ["O", 0.0428, 0.7518, 0.9597], ["Ca", 0.0093, 0.9603, 0.5406], ["Ca", 0.2216, 0.0697, 0.602], ["Ca", 0.4379, 0.8943, 0.4791], ["O", 0.3712, 0.3718, 0.9828], ["O", 0.9551, 0.9719, 0.4379], ["O", 0.0589, 0.8995, 0.8048], ["O", 0.4997, 0.3716, 0.7309], ["O", 0.6382, 0.6173, 0.4193], ["O", 0.8421, 0.0325, 0.8944], ["O", 0.1427, 0.1244, 0.9858], ["O", 0.5899, 0.9603, 0.8788], ["O", 0.6969, 0.204, 0.4428], ["Ca", 0.0228, 0.7768, 0.4573], ["O", 0.3777, 0.8794, 0.4131], ["Ca", 0.1484, 0.4636, 0.6271], ["O", 0.0566, 0.4664, 0.5717], ["O", 0.2925, 0.9513, 0.8516], ["Ca", 0.8712, 0.8247, 0.7726], ["O", 0.2868, 0.281, 0.4433], ["O", 0.0385, 0.5161, 0.4406], ["Ca", 0.6164, 0.8244, 0.7065], ["O", 0.1326, 0.1119, 0.4165], ["O", 0.8178, 0.0291, 0.5178], ["O", 0.8081, 0.4569, 0.9609], ["O", 0.4016, 0.078, 0.4992], ["Ca", 0.0226, 0.2628, 0.5774], ["O", 0.7878, 0.6645, 0.9109], ["O", 0.6239, 0.6033, 0.5447], ["O", 0.483, 0.662, 0.7341], ["O", 0.0181, 0.0854, 0.7242], ["O", 0.4163, 0.1087, 0.6145], ["Ca", 0.1344, 0.5823, 0.7044], ["O", 0.5338, 0.3745, 0.6302]]}, "structure_after_r2scan": {"lattice_angstrom": [[11.106, 0.0, 0.0], [0.0, 11.106, 0.0], [0.0, 0.0, 34.81]], "sites_fractional": [["Si", 0.0203, 0.0234, 0.4001], ["Ge", 0.2337, 0.2289, 0.3984], ["Si", 0.9731, 0.4665, 0.4018], ["Ge", 0.2641, 0.7709, 0.3937], ["Si", 0.4846, 0.9692, 0.3968], ["Ge", 0.7557, 0.2651, 0.3996], ["Si", 0.5268, 0.524, 0.4046], ["Ge", 0.7386, 0.7299, 0.3963], ["Si", 0.1152, 0.3686, 0.36], ["Ge", 0.3835, 0.1221, 0.3598], ["Si", 0.1183, 0.882, 0.3581], ["Ge", 0.3867, 0.6239, 0.3602], ["Si", 0.6182, 0.38, 0.3613], ["Ge", 0.8797, 0.129, 0.3603], ["Si", 0.6209, 0.8672, 0.3572], ["Ge", 0.8845, 0.6165, 0.3596], ["Si", 0.0003, 0.2482, 0.3182], ["Ge", 0.2485, 0.0027, 0.3188], ["Si", 0.0023, 0.7491, 0.3195], ["Ge", 0.2467, 0.4986, 0.3212], ["Si", 0.5031, 0.2521, 0.32], ["Ge", 0.7489, 0.0007, 0.3202], ["Si", 0.5018, 0.7463, 0.3174], ["Ge", 0.7461, 0.4994, 0.3195], ["Si", 0.1223, 0.125, 0.2792], ["Ge", 0.3778, 0.375, 0.2792], ["Si", 0.1223, 0.625, 0.2792], ["Ge", 0.3778, 0.875, 0.2792], ["Si", 0.6223, 0.125, 0.2792], ["Ge", 0.8778, 0.375, 0.2792], ["Si", 0.6223, 0.625, 0.2792], ["Ge", 0.8778, 0.875, 0.2792], ["Si", 0.0027, 0.0, 0.2393], ["Ge", 0.2472, 0.25, 0.2393], ["Si", 0.0027, 0.5, 0.2393], ["Ge", 0.2472, 0.75, 0.2393], ["Si", 0.5027, 0.0, 0.2393], ["Ge", 0.7472, 0.25, 0.2393], ["Si", 0.5027, 0.5, 0.2393], ["Ge", 0.7472, 0.75, 0.2393], ["Si", 0.1223, 0.375, 0.1994], ["Ge", 0.3778, 0.125, 0.1994], ["Si", 0.1223, 0.875, 0.1994], ["Ge", 0.3778, 0.625, 0.1994], ["Si", 0.6223, 0.375, 0.1994], ["Ge", 0.8778, 0.125, 0.1994], ["Si", 0.6223, 0.875, 0.1994], ["Ge", 0.8778, 0.625, 0.1994], ["Si", 0.0027, 0.25, 0.1595], ["Ge", 0.2472, 0.0, 0.1595], ["Si", 0.0027, 0.75, 0.1595], ["Ge", 0.2472, 0.5, 0.1595], ["Si", 0.5027, 0.25, 0.1595], ["Ge", 0.7472, 0.0, 0.1595], ["Si", 0.5027, 0.75, 0.1595], ["Ge", 0.7472, 0.5, 0.1595], ["Si", 0.1223, 0.125, 0.1196], ["Ge", 0.3778, 0.375, 0.1196], ["Si", 0.1223, 0.625, 0.1196], ["Ge", 0.3778, 0.875, 0.1196], ["Si", 0.6223, 0.125, 0.1196], ["Ge", 0.8778, 0.375, 0.1196], ["Si", 0.6223, 0.625, 0.1196], ["Ge", 0.8778, 0.875, 0.1196], ["Si", 0.0006, 0.0051, 0.0803], ["Ge", 0.2466, 0.2489, 0.0786], ["Si", 0.004, 0.4985, 0.0782], ["Ge", 0.2472, 0.7495, 0.0793], ["Si", 0.5023, 0.0003, 0.0795], ["Ge", 0.7468, 0.2508, 0.0783], ["Si", 0.5021, 0.503, 0.0805], ["Ge", 0.7494, 0.7469, 0.0811], ["Si", 0.1224, 0.3731, 0.0365], ["Ge", 0.3844, 0.1276, 0.0383], ["Si", 0.1179, 0.8769, 0.0414], ["Ge", 0.3862, 0.632, 0.0395], ["Si", 0.6154, 0.3766, 0.0395], ["Ge", 0.8841, 0.1323, 0.0378], ["Si", 0.6223, 0.8695, 0.0421], ["Ge", 0.8843, 0.6324, 0.0394], ["Si", 0.0311, 0.2255, 0.9944], ["Ge", 0.2407, 0.0051, 0.0018], ["Si", 0.977, 0.7845, 0.0003], ["Ge", 0.27, 0.4929, 0.0016], ["Si", 0.476, 0.2783, 0.9977], ["Ge", 0.7575, 0.9865, 0.0047], ["Si", 0.5298, 0.7329, 0.9987], ["Ge", 0.7349, 0.5195, 0.0039], ["O", 0.706, 0.4299, 0.7864], ["O", 0.5727, 0.8292, 0.584], ["O", 0.5052, 0.334, 0.5235], ["O", 0.7355, 0.0879, 0.8201], ["O", 0.6182, 0.8181, 0.5005], ["O", 0.5379, 0.2223, 0.96], ["O", 0.4637, 0.6876, 0.8596], ["O", 0.9885, 0.2541, 0.9511], ["O", 0.2093, 0.6267, 0.8696], ["O", 0.765, 0.4949, 0.7034], ["O", 0.9791, 0.6184, 0.8243], ["Ca", 0.9366, 0.6351, 0.5822], ["Ca", 0.8141, 0.0461, 0.6971], ["O", 0.7919, 0.8607, 0.7173], ["O", 0.1222, 0.1211, 0.546], ["Ca", 0.4531, 0.1625, 0.5534], ["O", 0.9486, 0.3147, 0.7957], ["Ca", 0.0147, 0.1123, 0.7879], ["Ge", 0.6258, 0.035, 0.786], ["Ca", 0.075, 0.2378, 0.6887], ["O", 0.8676, 0.8762, 0.9866], ["O", 0.6386, 0.8787, 0.7861], ["O", 0.864, 0.3786, 0.415], ["Ca", 0.7706, 0.3109, 0.8325], ["Ge", 0.5512, 0.7534, 0.5411], ["Ca", 0.4513, 0.8689, 0.8297], ["O", 0.4863, 0.7898, 0.9581], ["Ca", 0.6528, 0.3813, 0.5678], ["Ca", 0.1955, 0.0884, 0.4869], ["Ge", 0.3622, 0.5681, 0.8561], ["O", 0.6543, 0.1119, 0.7426], ["O", 0.6471, 0.1544, 0.5738], ["Ca", 0.1972, 0.7274, 0.5278], ["Ca", 0.7492, 0.6641, 0.4887], ["O", 0.2285, 0.5591, 0.9583], ["O", 0.3208, 0.7808, 0.7894], ["Ge", 0.8429, 0.5213, 0.9153], ["Ge", 0.0625, 0.56, 0.8607], ["O", 0.2632, 0.4505, 0.6816], ["O", 0.9386, 0.6646, 0.513], ["Ca", 0.1244, 0.7108, 0.7842], ["Ca", 0.7834, 0.2218, 0.9342], ["O", 0.2415, 0.8888, 0.6376], ["O", 0.1206, 0.4749, 0.7653], ["O", 0.9625, 0.6787, 0.7423], ["O", 0.6472, 0.2044, 0.8818], ["O", 0.0782, 0.6593, 0.6434], ["Ca", 0.8849, 0.5052, 0.7633], ["O", 0.2795, 0.9578, 0.9546], ["Ge", 0.8266, 0.4136, 0.6642], ["O", 0.4038, 0.9082, 0.718], ["Ca", 0.49, 0.234, 0.4645], ["O", 0.8837, 0.0791, 0.5879], ["O", 0.2717, 0.176, 0.7056], ["Ge", 0.098, 0.3651, 0.8012], ["Ca", 0.2985, 0.1467, 0.8374], ["Ca", 0.4655, 0.5241, 0.6802], ["Ge", 0.3553, 0.772, 0.7408], ["O", 0.4002, 0.7355, 0.5271], ["Ca", 0.675, 0.3224, 0.7315], ["Ca", 0.8898, 0.7353, 0.6805], ["O", 0.9852, 0.4219, 0.6737], ["O", 0.7966, 0.4009, 0.888], ["Ca", 0.1626, 0.9559, 0.7021], ["O", 0.622, 0.6239, 0.9839], ["Ca", 0.034, 0.4828, 0.5079], ["Ca", 0.2109, 0.4038, 0.9164], ["O", 0.2083, 0.7085, 0.4358], ["O", 0.4052, 0.4848, 0.8973], ["Ca", 0.2055, 0.7547, 0.9302], ["Ca", 0.7438, 0.9263, 0.607], ["Ca", 0.2437, 0.5038, 0.4417], ["O", 0.5279, 0.7099, 0.658], ["Ge", 0.1044, 0.8114, 0.6297], ["O", 0.7863, 0.4695, 0.6187], ["O", 0.4746, 0.0735, 0.7981], ["O", 0.4599, 0.4785, 0.4431], ["Ca", 0.4805, 0.2992, 0.9041], ["Ca", 0.2932, 0.3593, 0.7409], ["Ca", 0.8852, 0.8441, 0.9178], ["Ca", 0.4525, 0.8959, 0.6356], ["O", 0.136, 0.891, 0.4968], ["O", 0.2284, 0.5361, 0.5032], ["Ca", 0.3412, 0.2739, 0.6502], ["Ca", 0.6076, 0.1841, 0.6365], ["O", 0.6354, 0.9916, 0.6585], ["Ca", 0.5013, 0.9946, 0.9417], ["Ca", 0.6495, 0.6388, 0.6155], ["Ge", 0.7895, 0.1417, 0.5512], ["Ca", 0.5274, 0.5217, 0.7782], ["O", 0.2092, 0.751, 0.7218], ["O", 0.7796, 0.2604, 0.6733], ["O", 0.8132, 0.7459, 0.6193], ["O", 0.0715, 0.8749, 0.8923], ["Ca", 0.7493, 0.9961, 0.4567], ["Ge", 0.6942, 0.0563, 0.8707], ["Ca", 0.428, 0.5132, 0.5117], ["O", 0.8311, 0.2914, 0.5427], ["Ca", 0.5667, 0.6533, 0.9142], ["O", 0.6946, 0.0353, 0.9619], ["Ca", 0.4357, 0.1004, 0.7319], ["O", 0.1469, 0.247, 0.6276], ["Ge", 0.1179, 0.9397, 0.8488], ["O", 0.5499, 0.0068, 0.4359], ["O", 0.3652, 0.4834, 0.8147], ["Ca", 0.1495, 0.0928, 0.9172], ["O", 0.1159, 0.4112, 0.8502], ["O", 0.2962, 0.2232, 0.8981], ["O", 0.0111, 0.8973, 0.6603], ["O", 0.0926, 0.0974, 0.8509], ["O", 0.0781, 0.8101, 0.5798], ["O", 0.802, 0.7814, 0.4395], ["O", 0.193, 0.2445, 0.7898], ["O", 0.0034, 0.541, 0.9075], ["O", 0.0312, 0.7469, 0.9599], ["Ca", 0.9973, 0.9598, 0.5398], ["Ca", 0.2077, 0.0673, 0.6024], ["Ca", 0.4306, 0.8963, 0.4791], ["O", 0.3693, 0.3705, 0.9827], ["O", 0.9519, 0.971, 0.4366], ["O", 0.0437, 0.8962, 0.8054], ["O", 0.4866, 0.3779, 0.7317], ["O", 0.6348, 0.6173, 0.418], ["O", 0.8296, 0.0303, 0.8935], ["O", 0.1344, 0.1219, 0.9862], ["O", 0.5753, 0.9575, 0.8797], ["O", 0.6941, 0.2046, 0.441], ["Ca", 0.0191, 0.7773, 0.4566], ["O", 0.3741, 0.8809, 0.4124], ["Ca", 0.1337, 0.4607, 0.6272], ["O", 0.0448, 0.4643, 0.5714], ["O", 0.2763, 0.9463, 0.853], ["Ca", 0.8537, 0.822, 0.7739], ["O", 0.2824, 0.2822, 0.4432], ["O", 0.0355, 0.5171, 0.4401], ["Ca", 0.5999, 0.8232, 0.7071], ["O", 0.1306, 0.1108, 0.4158], ["O", 0.8084, 0.0316, 0.5161], ["O", 0.799, 0.456, 0.961], ["O", 0.3924, 0.0795, 0.4992], ["Ca", 0.0089, 0.2608, 0.5775], ["O", 0.7738, 0.661, 0.9098], ["O", 0.6138, 0.6026, 0.5449], ["O", 0.468, 0.6626, 0.735], ["O", 0.0038, 0.0837, 0.7248], ["O", 0.4023, 0.1073, 0.615], ["Ca", 0.1167, 0.5781, 0.7047], ["O", 0.5169, 0.3722, 0.6308]]}, "definitions": "The barrier for holes is the channel's valence edge less the insulator's, and that for electrons is the insulator's conduction edge less the channel's. By our own rule, the glass's valence edge passes over one filled level for every 20 anions, which in oxides usually puts it 0.2 to 0.7 eV under the highest, and with nitrogen can put it further. Its conduction edge passes over up to as many empty levels that are spread over fewer than ten atoms.", "run_times": ["r²SCAN and HSE06 on the channel's crystal in our DFT code (8 atoms): 40 s on 16 vCPUs (AMD EPYC).", "melt, quench and vibrations of the glass with PET-MAD, 6 runs (110 atoms): 808 to 2,620 s each on 4 vCPUs (AMD EPYC, Intel Xeon).", "r²SCAN relaxation of the glass in our DFT code, 6 runs (110 atoms): 103 to 399 s each on 16 vCPUs (AMD EPYC).", "levels of the glass in our DFT code, once with HSE06 and twice with dielectric-dependent PBE0, 6 runs (110 atoms): 391 to 839 s each on 16 vCPUs (AMD EPYC, Intel Xeon).", "melt and quench of the insulator on the channel with PET-MAD, 10 runs (236 atoms): 780 to 1,781 s each on 16 vCPUs (AMD EPYC, Intel Xeon).", "r²SCAN relaxation of the stack in our DFT code, 10 runs (236 atoms): 218 to 435 s each on 16 vCPUs (AMD EPYC, Intel Xeon)."]}